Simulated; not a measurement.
{"property": "binding of a point defect to a dislocation", "host": "BAs", "host_structure": "zinc-blende", "dislocation": "30° Shockley partial", "burgers_vector": "1/6⟨112⟩, 1.95 Å long", "line": "⟨110⟩", "glide_plane": "{111}", "core": "B core", "form": "glide set, with its core atoms paired along the line", "defect": "Cr in place of B", "series": ["Substitutes for B, and its vacancy, at the 30° Shockley partial (B core) in BAs, by defect", "Cr in place of B at the dislocations of BAs, by dislocation"], "definition": "The defect's energy in the perfect crystal less that at its best place found at the core, each over the same cell without it, so that a positive value means attraction. The defect is defined by the atoms added and removed, and may take any shape. The main value has the Fermi level at the middle of each method's own gap, and on each side the charge that HSE06 makes stable there, among those found. The cores' own bands keep their filling.", "cell": "A periodic cell of 576 atoms, 13.5 Å long along the line, has two straight dislocations of opposite sign, joined by a ribbon of intrinsic stacking fault. Each lies 16 Å from the nearest other, and the cell was strained to cancel its mean stress, except along the line. The two cores are chemically unlike, and can carry opposite charges, which shifts each one's electrostatic potential. One dislocation takes the defect.", "method": "Plane-wave PAW DFT in our DFT code, at 0 K, with no vibrations or spin–orbit coupling. Every run has a cutoff of 330 eV (the middle of its fade, and below the program's default for many elements), with our DFT code's larger frozen core for As, and Gaussian smearing of 0.01 eV. r²SCAN relaxed the structures, at its own lattice. The values in HSE06 and a dielectric-dependent r²SCAN hybrid (10.7% exact exchange, which is 1/ε∞ in r²SCAN) are single points on those. Each supercell's energy follows our DFT code's search for lower electronic states, magnetic ones included. The reference is a perfect supercell of 576 atoms with the same length along the line. Forces are under 0.02 eV/Å, at the k-point (¼, ¼, ¼). Charged cells have Kumagai and Oba's correction, with r²SCAN's static permittivity (a mean of 9.4), and the two cells are aligned by the potential at the atoms farthest from the cores. A charge counts only where our own test finds its carriers bound to the defect, and not spread through the cell or along a core. A carrier that only a hybrid's own relaxation would trap is missed.", "search": "At the core the learned potential PET-OMat made 62 relaxations, from unlike sites and from random leaps. At each charge of the main search another learned potential relaxed 42 starts. DFT relaxed 10 structures: the lowest of those and some sites picked for their strain or bonding, and at other charges its own lowest and some with a bond opened. The perfect crystal was searched likewise, with 7 in DFT.", "known_errors": "This kind of calculation missed its small check against measurements. In Si, r²SCAN binds neutral O 44% and neutral B 90% more strongly than measured, and neutral Au 53% more weakly, though measurements average over sites. A weaker check of sites, mostly against images of nitride alloys, passed with 9 of 10: in eight cases in GaN, AlN and diamond (four from one experiment) r²SCAN puts the solute on the observed side of the core, as its size alone would, and in GaN it picks the dislocation that gathers more Al, but not the one that gathers more Mg. Binding energies in other hosts, and the charge levels, are unchecked. In 15 repeats, a cell with 1.8 times the atoms changed r²SCAN's binding by 0.025 eV (3%) on average, and by up to 0.08 eV (20%) for a charged dopant in GaAs. In 5, a longer line changed it by 0.016 eV (1%) on average. In 29 random cases, two searches from different seeds, one twice as wide and neither with exchanges of atoms, gave main values within 0.05 eV in 25. For a vacancy and an interstitial in SiC they differed by 0.6 and 0.7 eV (19 and 66%). In 6 cases the energy at some charge differed by over 0.1 eV, so the other charges and the levels are less sure. On 67 bindings in 14 semiconductors, r²SCAN in VASP differed by 0.024 eV (2%) on average, and at most by 0.18 eV (43%), for Cu in InP. That leaves out five in which VASP ended in another spin state, and those in which it gave no value. In 58 tests of r²SCAN, PBEsol and RPBE on small cells, these settings gave forces within 0.5% of those at 600 eV with the default cores.", "doubts": ["Some of these results are doubtful; see the notes after them."], "charge": {"at_the_core": 0, "in_the_perfect_crystal": 0}, "binding_energy_eV": {"r²SCAN": 1.54, "HSE06": 1.64, "dielectric-dependent r²SCAN hybrid": 1.6}, "agreement": "All find attraction. They span 0.10 eV, or 6% of their mean size.", "by_charge": {"+1": {"r²SCAN at the core": "3 B + 4 As at 2.12–2.57 Å, 2.0 μB", "r²SCAN in the perfect crystal": "4 As at 2.30 Å, 2.0 μB", "binding_eV": {"r²SCAN": 1.65, "HSE06": 1.82}}, "0": {"r²SCAN at the core": "4 As at 2.33–2.39 Å, 3.0 μB", "r²SCAN in the perfect crystal": "4 As at 2.29–2.33 Å, 3.0 μB", "binding_eV": {"r²SCAN": 1.54, "HSE06": 1.64}}, "−1": {"r²SCAN at the core": "changes the other dislocation's bonds, probably by passing carriers to it", "r²SCAN in the perfect crystal": "4 As at 2.30–2.34 Å, 4.0 μB"}}, "charge_levels": {"about": "Transitions between the charges that count, in eV above the perfect crystal's valence edge, so with no shallow, hydrogen-like ones. HSE06 has only the charges that r²SCAN makes stable, or nearly so, in or near its gap, at the core or in the crystal. The core's are given only within the window in which the clean core stays neutral, as judged by the clean array's bands and by opening a bond to trap two carriers.", "r²SCAN": {"crystal's_gap": 1.4, "in_the_perfect_crystal": {"+1/0": 0.3, "0/−1": 1.03}, "window": [0.11, 0.7], "at_the_core": {"+1/0": 0.42}, "binding_eV_with_the_Fermi_level_at_the_window's_ends": [1.65, 1.54]}, "HSE06": {"crystal's_gap": 1.84, "in_the_perfect_crystal": {"+1/0": 0.29, "0/−1": 1.12}, "window": [0.12, 1.16], "at_the_core": {"+1/0": 0.47}, "binding_eV_with_the_Fermi_level_at_the_window's_ends": [1.82, 1.6]}}, "by_place": {"about": "r²SCAN's binding at each unlike place that it relaxed, with the charge 0 there and in the perfect crystal.", "columns": ["x from the core's middle (Å)", "y", "the clean site's volume (% over the crystal's)", "nearest atoms", "binding (eV)"], "rows": [[1.4, -2.5, 6.6, "4 As at 2.33–2.39 Å", 1.54], [-0.3, 0.6, -8.0, "3 B + 4 As at 2.11–2.62 Å", 1.49], [0.5, 0.4, -7.4, "2 B + 4 As at 2.14–2.61 Å", 1.42], [-8.6, 8.6, 0.0, "4 As at 2.28–2.33 Å", 0.03, "between the dislocations"]]}, "structures_in_r²SCAN": {"about": "Of the main states. Atoms are given in Å from the guest, with z along the line, and at the core y normal to {111}. The crystal's nearest neighbours are 2.07 Å apart. A Löwdin charge depends on its basis, and suits only a comparison of the two places.", "clean_core": {"period_ang": 6.77, "in_6.77_ang_of_line": {"rings_of_3_4_5_or_7_atoms": {"5": 3}, "atoms_without_their_four_usual_neighbours": {"B bonded to 3 As and 1 B": 2}}, "shortest_and_longest_bonds_ang": {"B–As": [2.0, 2.19], "B–B": [1.82, 1.82]}, "least_and_greatest_bond_angle_deg": [87, 130]}, "at_the_core": {"ang_from_the_core's_middle": 2.8, "side": "away from the extra half-plane (stretched)", "clean_site's_Voronoi_volume_percent_over_the_crystal's": 6.6, "clean_site's_neighbours": {"As": 4}, "electron's_potential_energy_at_the_clean_site_over_the_far_atoms'_eV": -0.07, "nearest_atoms": "4 As at 2.33–2.39 Å", "ang_off_its_site": 0.27, "host_atoms_that_moved_over_0.3_bonds": 0, "Lowdin_charge_e": 0.74, "moment_added_to_the_cell_muB": 3.0, "guest's_Hirshfeld_moment_muB": 2.97, "atoms": ["Cr 0.00 0.00 0.00", "As 0.51 2.23 0.42", "As -2.10 -0.76 -0.69", "As 1.43 -0.72 1.70", "As 1.24 -0.82 -1.87", "B -2.87 0.00 1.06", "B 0.33 0.00 3.30", "B 1.41 2.75 -1.42", "B 1.23 -2.81 1.49", "As -1.73 -0.67 2.87", "B -1.86 -2.83 -0.47", "B -1.29 2.96 1.33", "B 0.26 -0.05 -3.53", "B 1.20 -2.87 -1.92", "B 3.23 -0.08 -1.72"]}, "in_the_perfect_crystal": {"nearest_atoms": "4 As at 2.29–2.33 Å", "ang_off_its_site": 0.19, "host_atoms_that_moved_over_0.3_bonds": 0, "Lowdin_charge_e": 0.73, "moment_added_to_the_cell_muB": 3.0, "guest's_Hirshfeld_moment_muB": 2.8, "relaxation_volume_from_the_cell's_pressure_ang3": 15.7, "atoms": ["Cr 0.00 0.00 0.00", "As 1.04 -1.01 1.77", "As -0.12 2.27 -0.22", "As 0.97 -0.87 -1.93", "As -2.16 -0.87 -0.15", "B -0.06 -0.14 3.29", "B -1.07 2.71 1.56", "B 1.90 2.70 -0.15", "B 2.91 -0.14 1.59", "B -3.03 -0.12 1.57", "B 2.89 -0.12 -1.84", "B -1.10 2.77 -1.91", "B -0.07 -0.11 -3.54", "B -3.03 -0.11 -1.85", "B 0.95 -3.01 1.63", "B -2.04 -2.92 -0.13", "B 0.92 -2.92 -1.83"]}}, "notes_on_the_results": {"doubts": ["In r²SCAN the clean cell would itself take up charge at that Fermi level, so the neutral line isn't the true reference there."]}, "run_times": ["r²SCAN relaxation of the host alone in the dipole's cell, with a search for lower electronic states, in our DFT code (576 atoms): 33 s on one H100.", "a search of a defect's sites and shapes, with the learned potential PET-OMat, 2 runs (576 atoms): 242 to 388 s each on 16 vCPUs (AMD EPYC 9755).", "r²SCAN relaxation of the defect in the dipole's cell, with a search for lower electronic states, in our DFT code, 10 runs (576 atoms): 36 to 78 s each on one H100.", "relaxations with a learned potential, and not DFT, 6 runs (576 atoms): 5 to 9 s each on one shared H100.", "r²SCAN relaxation of the host after the guest has left, in the dipole's cell, with a search for lower electronic states, in our DFT code (576 atoms): 27 s on one H100.", "HSE06 single point of the defect in the dipole's cell, with a search for lower electronic states, in our DFT code, 2 runs (576 atoms): 79 to 89 s each on one H100.", "HSE06 single point of the host alone in the dipole's cell, with a search for lower electronic states, in our DFT code (576 atoms): 39 s on one H100.", "r²SCAN relaxation of carriers that the clean core traps, in the dipole's cell, with a search for lower electronic states, in our DFT code, 2 runs (576 atoms): 32 to 42 s each on one H100.", "dielectric-dependent r²SCAN hybrid single point of the defect in the dipole's cell, with a search for lower electronic states, in our DFT code (576 atoms): 90 s on one H100.", "dielectric-dependent r²SCAN hybrid single point of the host alone in the dipole's cell, with a search for lower electronic states, in our DFT code (576 atoms): 48 s on one H100.", "r²SCAN relaxation of the host alone in the perfect supercell, with a search for lower electronic states, in our DFT code (576 atoms): 20 s on one H100.", "r²SCAN relaxation of the defect in the perfect supercell, with a search for lower electronic states, in our DFT code, 7 runs (576 atoms): 33 to 65 s each on one H100.", "HSE06 single point of the defect in the perfect supercell, with a search for lower electronic states, in our DFT code, 3 runs (576 atoms): 51 to 106 s each on one H100.", "HSE06 single point of the host alone in the perfect supercell, with a search for lower electronic states, in our DFT code (576 atoms): 38 s on one H100.", "dielectric-dependent r²SCAN hybrid single point of the defect in the perfect supercell, with a search for lower electronic states, in our DFT code (576 atoms): 100 s on one H100.", "dielectric-dependent r²SCAN hybrid single point of the host alone in the perfect supercell, with a search for lower electronic states, in our DFT code (576 atoms): 47 s on one H100."]}